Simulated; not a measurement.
{"formula": "BaAg2GeSe2S2", "space_group": "C2", "property": "Seebeck coefficient against doping and temperature", "of": {"carriers": "electrons"}, "method": {"name": "Boltzmann equation at a constant relaxation time, on HSE06's bands with spin–orbit coupling, as our own script fitted them to its levels and r²SCAN's", "program": "The DFT code and BoltzTraP2 26.3.1", "known_error": "In our tests on 16 doped crystals with gaps under 1 eV in r²SCAN, it missed 66 measured coefficients by 20 μV/K in the median, and nine in ten by under 70."}, "notes": ["BoltzTraP2 interpolated the bands from 272 k-points that symmetry leaves distinct, and misses further points near the edges by about 1 meV.", "Each mass is that of one parabolic band with as many electrons and the same conductivity or Seebeck coefficient.", "The values without an axis are for grains of all orientations side by side. In so low a symmetry the axes are the conductivity's principal ones, which are found anew at each doping and temperature.", "While one sign of carrier conducts, the coefficient depends on how the relaxation time changes with energy, and not on its length. The second set of values has scattering in proportion to the density of states, which in doped crystals missed measurements by more, nearly always falling short, and sometimes had the wrong sign.", "Doping only moves the Fermi level in the static crystal's bands, which is crude at 10²¹ per cm³. Phonon drag and polarons are left out, and whether the crystal can be so doped or so heated isn't calculated.", "The remaining notes are on the crystal's structure and ground state.", "r²SCAN+rVV10 puts Cu's and Ag's filled d levels too high, so such a compound's gap is typically 0.6 to 1.1 eV too narrow, and can close."], "caution": "Some of these results are doubtful; see the notes after them.", "structure": {"cell": {"a": 10.664, "b": 6.895, "c": 7.103, "beta": 130.57}, "sites": [["Ag", "4c", 0.1914, 0, 0.6772], ["Ba", "2a", 0, 0.9782, 0], ["Ge", "2b", 0, 0.5046, 0.5], ["Se", "4c", 0.1553, 0.3035, 0.8532], ["S", "4c", 0.1634, 0.6864, 0.4805]], "relaxed_in": "r²SCAN+rVV10", "starting_structure": "a calculated one from the Open Quantum Materials Database"}, "values": {"net_doping_per_cm3": [1e+18, 1e+19, 1e+20, 1e+21], "seebeck_coefficient_microvolt_per_K": {"300 K": [-378, -202, -74, -33], "600 K": [-495, -302, -135, -57], "900 K": [-561, -365, -186, -76]}, "seebeck_coefficient_with_scattering_by_density_of_states_microvolt_per_K": {"300 K": [-274, -113, -41, 29], "600 K": [-403, -216, -79, 31], "900 K": [-474, -280, -113, 21]}, "seebeck_coefficient_by_axis_microvolt_per_K": {"best conducting": {"300 K": [-371, -196, -73, -38], "600 K": [-491, -298, -134, -64], "900 K": [-561, -365, -188, -83]}, "second": {"300 K": [-376, -200, -75, -34], "600 K": [-494, -302, -136, -59], "900 K": [-562, -367, -188, -79]}, "third": {"300 K": [-393, -214, -74, -20], "600 K": [-501, -307, -133, -40], "900 K": [-560, -363, -179, -59]}}, "conductivity_over_relaxation_time_1e18_per_ohm_m_s": {"300 K": [0.097, 0.91, 7.6, 49], "600 K": [0.082, 0.8, 7.2, 46], "900 K": [0.072, 0.72, 6.6, 42]}, "conductivity_over_relaxation_time_by_axis_1e18_per_ohm_m_s": {"best conducting": {"300 K": [0.12, 1.1, 9.1, 63], "600 K": [0.1, 0.99, 8.7, 60], "900 K": [0.088, 0.87, 8.0, 55]}, "second": {"300 K": [0.093, 0.86, 7.2, 48], "600 K": [0.077, 0.76, 6.9, 46], "900 K": [0.069, 0.68, 6.3, 41]}, "third": {"300 K": [0.072, 0.71, 6.5, 35], "600 K": [0.067, 0.66, 6.1, 33], "900 K": [0.06, 0.59, 5.5, 30]}}, "undoped_seebeck_coefficient_microvolt_per_K": {"600 K": -155, "900 K": -92}, "undoped_seebeck_coefficient_with_scattering_by_density_of_states_microvolt_per_K": {"600 K": -100, "900 K": 25}, "undoped_seebeck_coefficient_by_axis_microvolt_per_K": {"best conducting": {"600 K": -158, "900 K": -88}, "second": {"600 K": -3, "900 K": 20}, "third": {"600 K": -374, "900 K": -266}}, "undoped_conductivity_over_relaxation_time_1e18_per_ohm_m_s": {"600 K": 1e-05, "900 K": 0.0013}, "undoped_conductivity_over_relaxation_time_by_axis_1e18_per_ohm_m_s": {"best conducting": {"600 K": 1.3e-05, "900 K": 0.0016}, "second": {"600 K": 1.1e-05, "900 K": 0.0014}, "third": {"600 K": 7.4e-06, "900 K": 0.00095}}, "undoped_carriers_of_each_sign_per_cm3": {"600 K": 73000000000000.0, "900 K": 1e+16}, "fermi_level_above_the_conduction_band_bottom_eV": {"300 K": [-0.04, 0.03, 0.16, 0.5], "600 K": [-0.15, -0.03, 0.14, 0.47], "900 K": [-0.29, -0.11, 0.1, 0.44]}, "conductivity_mass_in_electron_masses": {"300 K": [0.29, 0.31, 0.37, 0.58], "600 K": [0.34, 0.35, 0.39, 0.61], "900 K": [0.39, 0.39, 0.43, 0.67]}, "seebeck_mass_in_electron_masses": {"300 K": [0.41, 0.46, 0.55, 1.1], "600 K": [0.5, 0.52, 0.57, 0.96], "900 K": [0.56, 0.57, 0.61, 0.88]}, "highest_power_factor_over_relaxation_time_1e10_W_per_m_K2_s": {"300 K": 5.2, "600 K": 15, "900 K": 26}, "doping_at_that_power_factor_per_cm3": {"300 K": 1e+21, "600 K": 1e+21, "900 K": 6e+20}, "seebeck_coefficient_at_that_power_factor_microvolt_per_K": {"300 K": -33, "600 K": -57, "900 K": -95}, "with_a_coefficient_of_at_least_100_microvolt_per_K": {"highest_power_factor_over_relaxation_time_1e10_W_per_m_K2_s": {"300 K": 4.6, "600 K": 13, "900 K": 26}, "doping_at_that_power_factor_per_cm3": {"300 K": 4e+19, "600 K": 1e+20, "900 K": 5e+20}, "seebeck_coefficient_at_that_power_factor_microvolt_per_K": {"300 K": -118, "600 K": -128, "900 K": -101}}, "gap_of_these_bands_eV": 1.29}, "ground_state": {"method": "r²SCAN+rVV10", "program": "dft", "energy_above_hull_meV_per_atom": 4, "magnetic_order": "none"}, "notes_on_the_results": {"notes": ["The bands are r²SCAN's, corrected by a fit to HSE06's own levels at 40 k-points. Near the edges the fit misses a point that is left out of it by about 1 meV, on average.", "The bands have a gap of 1.29 eV, against a gap of 0.77 eV in r²SCAN with spin–orbit coupling.", "Within 0.3 eV of their bottom, the conduction bands have minima at Γ (one valley) and at the zone-boundary point k = (1, 0, 0) (one valley, 0.04 eV higher). Here k is in the reciprocal axes of the conventional cell. Valleys with a barrier of under 15 meV between them count as one.", "The undoped values hang on the gap, and the coefficient above all on the assumption that electrons and holes have the same relaxation time. At 900 K the two sets disagree even in its sign, so the bands alone don't settle it. At 600 and 900 K they hold only for a perfect crystal, since a real one's defects can outnumber so few carriers. At 600 K the coefficient can be tens of μV/K off, since the sums count no state over 18 kT from the Fermi level. At 300 K the gap is too wide for the sums to give them.", "The highest power factor is sought among the dopings of 10¹⁷ to 10²¹ per cm³ that give the coefficient the carriers' own sign, and leave the Fermi level within 0.5 eV of the gap. At 300 and 600 K it is still rising at one of those limits. At 300, 600 and 900 K its coefficient is under 100 μV/K in size, so the carriers' own conduction of heat would leave a poor thermoelectric."]}, "run_times": {"this_property": ["r²SCAN single point, 2 runs (8 atoms): 13 s (60 k-points) and 30 s (192 k-points) on 4 vCPUs (AMD EPYC).", "r²SCAN single point with band energies (8 atoms, 5×5×5 k-mesh, bands at 164 k-points): 19 s on 16 vCPUs (AMD EPYC).", "r²SCAN single point with band energies (8 atoms, 5×5×5 k-mesh, bands at 10 k-points): 20 s on 4 vCPUs (AMD EPYC).", "r²SCAN+SOC single point with band energies, 8 runs (8 atoms, 100 k-points): from 17 s (bands at 20 k-points) to 27 s (bands at 5 k-points) on 16 vCPUs, summing to 3.0 min.", "Gaussian-process model of a hybrid's correction to the bands, 3 runs: 1 s each on 4 vCPUs (AMD EPYC), summing to 3 s.", "HSE06+SOC single point with band energies, 2 runs (8 atoms, 3×3×3 k-mesh, light settings): 2.7 min (bands at 12 k-points) and 5.7 min (bands at 18 k-points) on 16 vCPUs (Intel Xeon).", "BoltzTraP2, band interpolation and Boltzmann transport (8 atoms, 6 bands, 272 irreducible k-points): 15 s on 4 vCPUs (AMD EPYC).", "BoltzTraP2, band interpolation and search for valleys (8 atoms, 6 bands, 272 irreducible k-points): 13 s on 4 vCPUs (AMD EPYC).", "Together these used 3.2 vCPU-hours."]}}